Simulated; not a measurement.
{"formula": "ScNiIr2", "space_group": "P4/mmm", "property": "Mössbauer parameters", "of": {"nucleus": "193Ir"}, "method": {"name": "r²SCAN", "program": "dft", "known_error": "These runs use's own PAW data, which differ from the ground state's."}, "notes": ["Spin–orbit coupling is left out, which can move the gradients at and beside Ir. In our tests it moved some heavy elements' by next to nothing, and Bi's in Bi₂Se₃ by over half.", "Where the asymmetry is near 1, the signs and Vzz's axis say little."], "values": {"sites": {"Ir": {"isomer_shift_mm_per_s": 1.0, "quadrupole_splitting_mm_per_s": 1.77, "Vzz_1e21_V_per_m2": 10.1, "asymmetry": 0.92, "Vzz_axis": "along c"}}}, "structure": {"cell": {"a": 3.883, "c": 3.77}, "sites": [["Sc", "1a", 0, 0, 0], ["Ni", "1c", 0.5, 0.5, 0], ["Ir", "2e", 0, 0.5, 0.5]], "relaxed_in": "r²SCAN", "starting_structure": "a calculated one from the Alexandria database"}, "ground_state": {"method": "r²SCAN", "program": "dft", "energy_above_hull_meV_per_atom": 72, "magnetic_order": "none"}, "notes_on_the_results": {"notes": ["The parameters are for atoms at rest. Velocities are for the γ ray of 73 keV. The splitting has the sign of eQVzz, for the ground level's tabulated quadrupole moment Q of +751 mb (Stone, IAEA, INDC(NDS)-0833, 2021).", "By Löwdin's projections in the DFT code, Ir's d orbitals hold 8.04 electrons, and dxy + dx²−y² − (dxz + dyz)/2 − dz² is −0.14, with z along the axis of Vzz. These counts move charge from anions to cations, so they compare only between sites with like neighbours, and to about 0.03 electron. A positive imbalance makes Vzz more positive, but uneven p orbitals, which aren't counted, often outweigh it.", "The isomer shift is against Ir metal, from the density at the nucleus by a straight line that is fitted to the measured shifts of 7 sites. So few sites make the known error itself unsure, and five of them are complex ions, which we calculated in salts of our own choice."]}, "run_times": {"this_property": ["r²SCAN single point with electric field gradients (4 atoms, 17,640 k-points): 3.3 min on 4 vCPUs (Intel Xeon).", "r²SCAN single point with electric field gradients on a coarser k-mesh as a check (4 atoms, 6,750 k-points): 45 s on 4 vCPUs (Intel Xeon).", "r²SCAN single point (4 atoms, 3,456 k-points): 19 s on 4 vCPUs (AMD EPYC).", "Together these used 18 vCPU-minutes."]}}